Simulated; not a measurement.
{"formula": "MnS2", "space_group": "Pa-3", "property": "orbital make-up of the electronic states", "method": {"name": "r²SCAN, with Löwdin's projections of the states", "program": "our DFT code", "known_error": "In our tests on 61 crystals, our DFT code and VASP agreed within 0.05 eV on a centre and 1 point on a share nine times in ten, but another choice of orbitals often changes a share by 10 to 60% of itself, and typically moves a centre by 0.1 eV, or by 0.3 for an early metal's d and 0.7 for a metal's p."}, "notes": ["Our DFT code projects the states on free atoms' orbitals, made orthogonal by Löwdin's method, and our own script averages over energy, so counts and shares are approximate.", "A shell's centre is the mean energy of the middle 80% of its filled states, over all its element's atoms, and its marks are the means around their 10% and 90% points. Its count includes its share of the bonds, so a formally empty shell has one too.", "Energies are from the valence-band top, and states are counted down to −12 eV, or −17 for S 3p. A shell may have gaps between its marks, so its centre is a mean and needn't be a level. Weight in a distant band can pull a mark far out, and the centre too.", "The shares of the highest filled and the lowest empty state are means over any states that are degenerate with them. Those within 0.3 eV can differ, since a flatter band nearby can outweigh that state.", "The rest of the states lies in shells that aren't named, such as most elements' outer s, or in no orbital, as between the atoms. Most metals' empty p shells aren't projected on, so their neighbours' counts and shares take in part of that weight.", "The remaining notes are on the crystal's structure and ground state.", "A real form can lie above another if it is made at high pressure or temperature. DFT can also misrank two forms, as r²SCAN puts rutile above anatase, and hcp Co above bcc.", "r²SCAN can choose the wrong magnetic order, or give one to a crystal that really has none."], "caution": "The crystal's structure or ground state is in some doubt; see the notes after the results.", "values": {"filled_shells": {"Mn 3d": {"electrons_per_atom": 5.3, "centre_eV": -3.18, "lower_mark_eV": -4.9, "upper_mark_eV": -1.2}, "S 3p": {"electrons_per_atom": 4.6, "centre_eV": -4.36, "lower_mark_eV": -7.4, "upper_mark_eV": -1.4}}, "shares_within_0.3_eV_of_the_valence_band_top_percent": {"S 3p": 61, "Mn 3d": 35, "the rest": 4}, "shares_within_0.3_eV_of_the_conduction_band_bottom_percent": {"Mn 3d": 44, "S 3p": 40, "the rest": 15}, "shares_of_the_highest_filled_state_percent": {"S 3p": 61, "Mn 3d": 36, "the rest": 3}, "shares_of_the_lowest_empty_state_percent": {"Mn 3d": 44, "S 3p": 40, "the rest": 16}}, "structure": {"cell": {"a": 6.056}, "sites": [["Mn", "4a", 0, 0, 0], ["S", "8c", 0.4004, 0.4004, 0.4004]], "relaxed_in": "r²SCAN", "starting_structure": "a measured one from the Crystallography Open Database"}, "ground_state": {"method": "r²SCAN", "program": "our DFT code", "energy_above_hull_meV_per_atom": 64, "magnetic_order": "antiferromagnetic"}, "notes_on_the_results": {"notes": ["The remaining notes are on the crystal's structure and ground state.", "The crystal lies 64 meV per atom above another structure of this formula, one built by analogy with a form of VS₂, in space group P-3m1.", "In its magnetic order, a distortion shifts atoms by up to 0.02 Å, which is averaged out in the structure that is given.", "Without a U, the gap in r²SCAN of a compound with moments on an open d shell can be several times too narrow."]}, "run_times": {"this_property": ["Our DFT code, r²SCAN single point with density of states (24 atoms, 48 k-points, 405-point k-mesh for the density of states, spin-polarised): 76 s on 16 vCPUs (AMD EPYC)."]}}